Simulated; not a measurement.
{"formula": "C28H24N6NiO4S4", "space_group": "P-1", "property": "relaxed structure and formation energy", "method": {"name": "r²SCAN+rVV10", "program": "dft", "known_error": "On molecular and organic crystals with hydrogen in our tests, none with a Hubbard U, it put 14 formation energies 0.1 eV per atom below their measured enthalpies, and made volumes 5% too small, on average. Its competing phases and elements may have used any of our builds. Put on one zero, their energies agreed within 0.13 meV per atom in nine of ten, but about one magnetic run in fifty ended in another state."}, "notes": ["The hull is built from a list of measured and predicted phases of these elements, in the same method. Most of those were relaxed by a learned potential and then loosely by DFT, which in a few left the potential's cell as it was.", "In our tests the cohesive energies of 22 transition metals missed by 0.4 eV per atom on average, and a compound carries its elements' errors in proportion.", "The formation energy leaves out zero-point energy, which matters with so much hydrogen.", "The cohesive energy is relative to free atoms, and not to free molecules.", "An organic compound can lie far above the hull and still keep, since its bonds change only over high barriers.", "The groups are judged by their atoms' distances, and leave out bonds to metals.", "A label such as N1 counts that element's sites, in the structure's order.", "The formation energy is relative to N₂ molecules, H₂ molecules, ferromagnetic fcc Ni, graphite, O₂ molecules and orthorhombic S₈.", "Our list of phases has no other structure of this formula, so none was compared."], "caution": "Some of these results are doubtful; see the notes after them.", "structure": {"cell": {"a": 8.477, "b": 9.085, "c": 9.691, "alpha": 81.33, "beta": 76.86, "gamma": 84.75}, "sites": [["N", "2i", 0.0267, 0.5415, 0.6739], ["N", "2i", 0.2758, 0.0872, 0.6482], ["N", "2i", 0.3189, 0.4389, 0.9712], ["H", "2i", 0.0464, 0.0693, 0.6062], ["H", "2i", 0.1159, 0.2535, 0.5778], ["H", "2i", 0.2091, 0.6933, 0.2504], ["H", "2i", 0.1259, 0.5772, 0.3698], ["H", "2i", 0.1978, 0.1267, 0.4531], ["H", "2i", 0.2068, 0.7763, 0.4393], ["H", "2i", 0.2395, 0.29, 0.7229], ["H", "2i", 0.3624, 0.2597, 0.1875], ["H", "2i", 0.3825, 0.6174, 0.5159], ["H", "2i", 0.4025, 1.0148, 0.1237], ["H", "2i", 0.4176, 0.4475, 0.3293], ["H", "2i", 0.4447, 0.2369, 0.871], ["Ni", "1a", 0, 0, 0], ["C", "2i", 0.0341, 0.6189, 0.757], ["C", "2i", 0.0455, 0.7173, 0.8528], ["C", "2i", 0.1498, 0.6865, 0.9448], ["C", "2i", 0.15, 0.1374, 0.565], ["C", "2i", 0.2428, 0.5509, 0.9575], ["C", "2i", 0.3089, 0.1839, 0.7272], ["C", "2i", 0.323, 0.8366, 0.5682], ["C", "2i", 0.3544, 0.9462, 0.6479], ["C", "2i", 0.4091, 0.6988, 0.5771], ["C", "2i", 0.4252, 0.1525, 0.81], ["C", "2i", 0.4469, 0.2339, 0.2577], ["C", "2i", 0.4785, 0.3372, 0.336], ["C", "2i", 0.4725, 0.9084, 0.7341], ["C", "2i", 0.4937, 0.9847, 0.187], ["O", "2i", 0.2138, 0.6451, 0.3468], ["O", "2i", 0.2113, 0.8652, 0.4887], ["S", "2i", 0.0715, 0.1165, 0.1521], ["S", "2i", 0.1694, 0.8205, 0.0486]], "relaxed_in": "r²SCAN+rVV10", "before_relaxation": {"source": "a measured one from the Crystallography Open Database", "space_group": "P-1", "cell": {"a": 8.786, "b": 9.277, "c": 9.667, "alpha": 82.06, "beta": 78.06, "gamma": 83.32}, "sites": [["N", "2i", 0.0227, 0.541, 0.6826], ["N", "2i", 0.2764, 0.0862, 0.6534], ["N", "2i", 0.3136, 0.4469, 0.9649], ["H", "2i", 0.0685, 0.0692, 0.6003], ["H", "2i", 0.1083, 0.2316, 0.5857], ["H", "2i", 0.1434, 0.666, 0.3016], ["H", "2i", 0.1919, 0.5705, 0.4111], ["H", "2i", 0.193, 0.1299, 0.4711], ["H", "2i", 0.2177, 0.7857, 0.4405], ["H", "2i", 0.2452, 0.2742, 0.7328], ["H", "2i", 0.3666, 0.245, 0.1983], ["H", "2i", 0.396, 0.634, 0.5296], ["H", "2i", 0.411, 0.9993, 0.1347], ["H", "2i", 0.4192, 0.4207, 0.3252], ["H", "2i", 0.4416, 0.2267, 0.8638], ["Ni", "1a", 0, 0, 0], ["C", "2i", 0.0319, 0.6195, 0.7603], ["C", "2i", 0.0454, 0.7204, 0.8553], ["C", "2i", 0.146, 0.6911, 0.9438], ["C", "2i", 0.1502, 0.1336, 0.5704], ["C", "2i", 0.24, 0.5557, 0.9547], ["C", "2i", 0.3069, 0.1818, 0.7308], ["C", "2i", 0.3293, 0.8408, 0.574], ["C", "2i", 0.3571, 0.9491, 0.6521], ["C", "2i", 0.414, 0.7078, 0.5833], ["C", "2i", 0.4215, 0.1531, 0.8109], ["C", "2i", 0.4439, 0.2226, 0.2571], ["C", "2i", 0.4736, 0.3248, 0.3313], ["C", "2i", 0.4738, 0.9154, 0.736], ["C", "2i", 0.4932, 0.9778, 0.1882], ["O", "2i", 0.2133, 0.6455, 0.352], ["O", "2i", 0.2204, 0.8681, 0.4929], ["S", "2i", 0.0706, 0.1152, 0.1524], ["S", "2i", 0.1671, 0.8211, 0.0494]]}}, "values": {"formation_energy_eV_per_atom": -0.094, "energy_above_hull_meV_per_atom": 255, "cohesive_energy_eV_per_atom": 5.01, "band_gap_eV": 0.89, "gap_is_direct": false, "least_direct_gap_eV": 0.96, "density_g_per_cm3": 1.61, "volume_Å3_per_atom": 10.71, "magnetic_order": "none", "covalent_groups_of_non_metals_per_formula_unit": {"C4N2S2": 2, "C10H10NO": 2, "H2O": 2}, "dimensions_of_bonding": 0, "is_polar": false, "nearest_neighbours_Å": {"H–O": 0.98, "H–C": 1.08, "N–C": 1.16, "C–O": 1.34, "C–C": 1.37, "C–S": 1.73, "Ni–S": 2.14}, "neighbours": {"N1 and N3": "1 C at 1.16 Å", "N2": "3 C (1 at 1.33, 1 at 1.39 and 1 at 1.48 Å)", "H1, H2, H5, H7, H8, H9, H10, H11 and H12": "1 C at 1.08 to 1.09 Å", "H3": "1 O at 0.98 Å, facing 1 S at 2.20 Å (O–H···S 172°)", "H4": "1 O at 0.98 Å, facing 1 N at 1.91 Å (O–H···N 155°)", "H6": "1 O at 1.01 Å, facing 1 O at 1.59 Å (O–H···O 174°)", "Ni": "4 S (2 at 2.14 and 2 at 2.16 Å) [NiS₄ square]", "C1 and C5": "1 N at 1.16 Å and 1 C at 1.41 Å (N–C–C 178°)", "C2 and C3": "2 C at 1.38 to 1.41 Å (122 to 123° apart) and 1 S at 1.73 Å", "C4": "3 H (1 at 1.08 and 2 at 1.09 Å) and 1 N at 1.48 Å", "C6": "1 H at 1.08 Å, 1 N at 1.33 Å and 1 C at 1.39 Å (N–C–C 123°)", "C7": "1 O at 1.34 Å and 2 C at 1.39 and 1.43 Å", "C8": "1 N at 1.39 Å and 2 C at 1.43 Å", "C9, C10, C11, C12 and C14": "1 H at 1.08 Å and 2 C at 1.37 to 1.41 Å (C–C–C 118 to 122°)", "C13": "3 C (2 at 1.41 and 1 at 1.43 Å)", "O1": "2 H at 0.98 Å (103° apart)", "O2": "1 H at 1.01 Å and 1 C at 1.34 Å", "S1 and S2": "1 C at 1.73 Å and 1 Ni at 2.14 to 2.16 Å (C–S–Ni 104 to 105°)"}, "lowest_mixture_of_other_formulas": [{"formula": "C", "share_of_atoms": 0.403}, {"formula": "(NH4)2S", "space_group": "Fm-3m", "share_of_atoms": 0.287, "formation_energy_eV_per_atom": -0.377, "structure_is_from": "OQMD"}, {"formula": "(NH4)2CO3·H2O", "space_group": "Pnma", "share_of_atoms": 0.127, "formation_energy_eV_per_atom": -0.855, "structure_is_from": "OQMD"}, {"formula": "NH4CH2O2N", "space_group": "Ibam", "share_of_atoms": 0.082, "formation_energy_eV_per_atom": -0.731, "structure_is_from": "the Materials Project"}, {"formula": "(NH4)2SO4", "space_group": "Pna2_1", "share_of_atoms": 0.056, "formation_energy_eV_per_atom": -0.92, "structure_is_from": "the Materials Project"}, {"formula": "NiS2", "space_group": "Pa-3", "share_of_atoms": 0.045, "formation_energy_eV_per_atom": -0.46, "structure_is_from": "the Materials Project"}], "energy_above_that_mixture_meV_per_atom": 255}, "measured": ["Measured at 291 K: a = 8.786 Å, b = 9.277 Å, c = 9.667 Å, α = 82.06°, β = 78.06° and γ = 83.32° (Guan et al., Acta Crystallographica E, 2011; COD 2232931). The relaxed volume is 5.7% smaller. In the measured cell, the relaxed fractional coordinates put every atom but H within 0.15 Å of its measured place, and every H within 0.77 Å. A measured place of H is often rough, above all where it was found with X-rays, which hardly see H and put it too near the atom that it is bonded to. One C atom's nearest N in the measured crystal lies at 1.14 Å, and in the relaxed one those two lie 1.16 Å apart. Either the calculation or the measurement may be at fault, since published coordinates are often much less sure than the cell."], "notes_on_the_results": {"notes": ["DFT reaches this structure both by itself and after a learned potential has taken the relaxation's first steps. No distortion of lower symmetry was looked for, except any that an order of spins or orbitals brings, so the crystal may be unstable against one.", "Its volume ends 6% smaller than in the measured structure from which it began. The calculation leaves out thermal and zero-point expansion.", "The strongest bonds, judged by their lengths, form separate C₁₀H₁₀ON, NiC₈N₄S₄ and H₂O groups, and the shortest contact between those is H–O at 1.59 Å. Between atoms other than H it is O–O at 2.59 Å.", "No lower state came from starting with parallel spins.", "Other spin states of Ni were relaxed from the one that is given, of a net 0 μB per Ni, with any net moment held. They kept its symmetry, so another distortion could lower them. The state of 2 μB lies 581 meV per Ni higher.", "The band gap is indirect, from the zone-boundary point k = (0, 0.5, 0) to the zone-boundary point k = (0.5, 0, 0.5). The least direct gap lies at the zone-boundary point k = (0, 0.5, 0.5). Here k is in the reciprocal axes of the conventional cell.", "In our tests on crystals of molecules, so narrow a gap in r²SCAN+rVV10 was typically 40 to 50% narrower than HSE06's."]}, "run_times": {"relaxation_and_ground_state": ["The learned potential PET-OMat, first guess at the structure, which DFT may not use (67 atoms): 36 s on 4 vCPUs (Intel Xeon).", "r²SCAN+rVV10 single point, 7 runs (67 atoms): from 12 s (3×3×3 k-mesh, light settings) to 60 s (64 k-points) on 16 vCPUs (Intel Xeon), summing to 4.7 min.", "r²SCAN+rVV10 relaxation, 6 runs (67 atoms): from 34 s (60 k-points, 2 steps) to 8.9 min (36 k-points, spin-polarised, 15 steps) on 16 vCPUs (Intel Xeon), summing to 18 min.", "r²SCAN+rVV10 single point with band energies, 2 runs (67 atoms, 36 k-points): 88 s (bands at 140 k-points) and 91 s (bands at 52 k-points) on 16 vCPUs (Intel Xeon).", "Together these used 6.8 vCPU-hours."]}}